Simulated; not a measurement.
{"formula": "Hg4BeSe5", "space_group": "I-4", "property": "point defect", "of": {"defect": "interstitial H"}, "method": {"name": "HSE06 supercell at one k-point, with the atoms held where r²SCAN+rVV10 left them after a search in PBEsol, and corrected for its size", "program": "VASP 6.6.1, with our DFT code for the band gap and the permittivities, and pydefect 0.10.1 for the correction", "known_error": "Hydrogen's levels were 0.09 eV from measured ones on average in eight semiconductors."}, "notes": ["Charges from +1 to −1 were calculated, in a supercell of 50 atoms whose images lie 11.1 Å apart. There, at one mean-value k-point, away from Γ, VASP relaxed twelve defect structures with PBEsol, and then, with r²SCAN+rVV10, the best at each charge that the defect held. A relaxation stops, often at its first step in the second functional, once it is predicted to gain under 4 meV more in the first or 8 meV in the second, and that gain is counted. One that runs out of steps may have up to 50 meV left. The size correction (after Kumagai and Oba) uses a static permittivity of 18.8 to 20.0 by axis, from our DFT code's perturbation theory with r²SCAN. That functional gives this crystal a direct gap of only 0.16 eV, so the permittivity is a rough one, from a coarse k-mesh that avoids the points of high symmetry.", "A shallow level's depth isn't the hybrid's own, since the model takes its mass and permittivity from the study in r²SCAN.", "The remaining notes are on the crystal's structure and ground state.", "With spin–orbit coupling a gap in r²SCAN+rVV10 is usually too narrow, so it needn't be nearer the real one than the gap without."], "caution": "Some of these results are doubtful; see the notes after them.", "structure": {"cell": {"a": 9.336, "c": 5.957}, "sites": [["Hg", "8g", 0.1011, 0.2874, 0.4983], ["Be", "2a", 0, 0, 0], ["Se", "2c", 0, 0.5, 0.25], ["Se", "8g", 0.0843, 0.8201, 0.789]], "relaxed_in": "r²SCAN+rVV10", "starting_structure": "a calculated one, made by putting other elements into a structure from the Materials Project or the Crystallography Open Database and relaxing it with the learned potential PET-OMat"}, "values": {"host_band_gap_eV": 0.62, "stable_charges": [1, 0], "transition_levels": [{"charges": "+1/0", "above_valence_band_eV": 0.62, "below_conduction_band_eV": 0.0, "kind": "shallow donor"}]}, "ground_state": {"method": "r²SCAN+rVV10", "program": "our DFT code", "energy_above_hull_meV_per_atom": 35, "magnetic_order": "none"}, "notes_on_the_results": {"notes": ["VASP then ran HSE06 on two of the defect's structures and on the perfect cell, with the atoms held. Those are the states that were stable in r²SCAN or might become so, and the hybrid hasn't tested any other charge. The valence-band top is the perfect cell's highest level, moved by r²SCAN's step from its k-point to the true top, and the gap of 0.6 eV is HSE06's by our DFT code. Spin–orbit coupling is left out, and may narrow that gap by up to a few tenths of an eV.", "As the Fermi level rises through the gap, the defect's charge goes from +1 to 0. (+1/0) is shallow: no deeper state of its electron was found, and a hydrogen-like model with a calculated band mass of 0.061 free-electron masses binds it by under 0.01 eV. No negative state was found to be stable in the gap.", "Counting from the valence-band top, the study from r²SCAN+rVV10's energies, in the same gap, has (+1/0) shallow, under 0.01 eV from the conduction-band bottom by a hydrogen-like model.", "At a charge of +1, it has 1 Se at 1.50 Å.", "In HSE06 some of the charge is in a band at a charge of 0, so that state is left out.", "These further numbers aren't settled. A state at a charge of 0 isn't counted, since some of the charge is in a band. If it is counted, then by HSE06's own states, at +1 and 0, (+1/0) lies 1.06 eV inside the conduction band. The energy of so spread an electron depends on the cell. At its one k-point, the perfect crystal's lowest empty level lies 1.27 eV above the conduction-band bottom, and the electron gains up to 0.10 eV by exchange with itself.", "Only its likeliest places were calculated, so a lower one may have been missed. With so narrow a gap in r²SCAN the bands are far from parabolic, so the band mass is rough, and so is a shallow level's depth. Only the nearest neighbours are listed, so longer bonds may be left out.", "The remaining notes are on the crystal's structure and ground state.", "In r²SCAN+rVV10, a gap as narrow as this crystal's is often half the real one, or less."]}, "run_times": {"this_property": ["Our DFT code, r²SCAN single point, 2 runs (10 atoms): 8 s (32 k-points) and 15 s (160 k-points) on 4 vCPUs (AMD EPYC).", "Our DFT code, r²SCAN single point with band energies (10 atoms, 96 k-points, bands at 91 k-points): 10 s on 16 vCPUs (AMD EPYC).", "Our DFT code, r²SCAN single point with band energies, 2 runs (10 atoms, 96 k-points, bands at 3 k-points): 10 s each on 4 vCPUs (AMD EPYC).", "Our DFT code, HSE06 single point (10 atoms, 81 k-points): 86 s on 16 vCPUs (Intel Xeon).", "Our DFT code, HSE06 single point with band energies (10 atoms, 81 k-points, bands at 3 k-points): 81 s on 16 vCPUs (AMD EPYC).", "Our DFT code, r²SCAN single point with band energies (10 atoms, 81 k-points, bands at 4 k-points): 15 s on 4 vCPUs (Intel Xeon 6975P-C).", "Our DFT code, r²SCAN DFPT permittivity and Born charges with their ground state (10 atoms, 45 k-points): 12 min on 4 vCPUs (Intel Xeon 6975P-C).", "Our DFT code, r²SCAN DFPT Γ-point phonons with their ground state (10 atoms, 45 k-points): 93 min on 4 vCPUs (AMD EPYC).", "pydefect, finite-size charge corrections, 13 runs: 1 to 2 s each on 4 vCPUs, summing to 25 s.", "Its runs, timed or not, include those on the perfect crystal, and the semilocal search for the defect's structures."]}}